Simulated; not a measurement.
{"formula": "Y6FeSi2S14", "space_group": "P3", "property": "infrared spectrum", "method": {"name": "r²SCAN, from the harmonic vibrations at Γ and the Born charges, with those charges from Berry phases, and with the electronic permittivity in HSE06", "program": "dft", "known_error": "In our tests of r²SCAN on 200 measured infrared and Raman lines of 41 crystals, half of the frequencies were within 1.6% and nine in ten within 7%, soft ones worst, but no intensity was compared with a measurement; none of those tests was on a magnet."}, "notes": ["In our tests HSE06's electronic permittivity was 5% below the measured one in MnO, and 7 to 25% below PBEsol+U's in four oxides.", "By symmetry, the optical modes are 22A + 22E, seen in both Raman and infrared spectra.", "Only a few kinds of bond are examined in naming a mode's motion, so it may also stretch others.", "The magnetic order has less symmetry than the atoms, and the modes are averaged over its domains, so any splitting that it causes is left out.", "The lines are at their harmonic, transverse frequencies. Stability away from Γ wasn't calculated. Intensities are areas, averaged over directions and for a mole of the formula as it's written. A relative one has the largest as 100. Brackets give the direction of the field that is absorbed. Only the main shares of the kinetic energy are given.", "The remaining notes are on the crystal's structure and ground state.", "r²SCAN can choose the wrong magnetic order, or give one to a crystal that really has none."], "caution": "Some of these results are doubtful; see the notes after them.", "values": {"infrared_active_lines": 44, "strongest_line_cm-1": 505, "its_intensity_km_per_mol": 1877, "total_intensity_km_per_mol": 12000, "highest_polar_longitudinal_frequency_cm-1": 578, "lines": [{"frequency_cm-1": 62, "symmetry": "A (∥ c)", "relative_intensity": 4, "raman_active": true, "kinetic_energy": "Y 73%, S 24%"}, {"frequency_cm-1": 89, "symmetry": "E (⊥ c)", "relative_intensity": 0, "raman_active": true, "kinetic_energy": "Y 72%, S 25%"}, {"frequency_cm-1": 98, "symmetry": "E (⊥ c)", "relative_intensity": 3, "raman_active": true, "kinetic_energy": "Y 90%"}, {"frequency_cm-1": 100, "symmetry": "A (∥ c)", "relative_intensity": 3, "raman_active": true, "kinetic_energy": "Fe 55%, Y 29%, S 15%"}, {"frequency_cm-1": 105, "symmetry": "E (⊥ c)", "relative_intensity": 0, "raman_active": true, "kinetic_energy": "Y 80%, S 17%"}, {"frequency_cm-1": 108, "symmetry": "A (∥ c)", "relative_intensity": 5, "raman_active": true, "kinetic_energy": "Y 71%, S 22%"}, {"frequency_cm-1": 116, "symmetry": "A (∥ c)", "relative_intensity": 2, "raman_active": true, "kinetic_energy": "Y 77%, S 15%"}, {"frequency_cm-1": 126, "symmetry": "E (⊥ c)", "relative_intensity": 0, "raman_active": true, "kinetic_energy": "Y 55%, Fe 34%"}, {"frequency_cm-1": 133, "symmetry": "E (⊥ c)", "relative_intensity": 0, "raman_active": true, "kinetic_energy": "Y 78%"}, {"frequency_cm-1": 142, "symmetry": "E (⊥ c)", "relative_intensity": 8, "raman_active": true, "kinetic_energy": "S 60%, Y 17%"}, {"frequency_cm-1": 153, "symmetry": "A (∥ c)", "relative_intensity": 22, "raman_active": true, "kinetic_energy": "S 64%, Y 21%"}, {"frequency_cm-1": 153, "symmetry": "E (⊥ c)", "relative_intensity": 47, "raman_active": true, "kinetic_energy": "S 62%, Y 28%"}, {"frequency_cm-1": 161, "symmetry": "A (∥ c)", "relative_intensity": 37, "raman_active": true, "kinetic_energy": "Y 53%, S 39%"}, {"frequency_cm-1": 161, "symmetry": "E (⊥ c)", "relative_intensity": 11, "raman_active": true, "kinetic_energy": "S 52%, Y 26%, Si 20%"}, {"frequency_cm-1": 164, "symmetry": "A (∥ c)", "relative_intensity": 38, "raman_active": true, "kinetic_energy": "Y 53%, S 36%"}, {"frequency_cm-1": 172, "symmetry": "E (⊥ c)", "relative_intensity": 11, "raman_active": true, "kinetic_energy": "S 59%, Y 26%"}, {"frequency_cm-1": 186, "symmetry": "E (⊥ c)", "relative_intensity": 5, "raman_active": true, "kinetic_energy": "S 80%"}, {"frequency_cm-1": 188, "symmetry": "A (∥ c)", "relative_intensity": 3, "raman_active": true, "kinetic_energy": "S 57%, Y 32%"}, {"frequency_cm-1": 196, "symmetry": "E (⊥ c)", "relative_intensity": 1, "raman_active": true, "kinetic_energy": "S 85%"}, {"frequency_cm-1": 199, "symmetry": "A (∥ c)", "relative_intensity": 3, "raman_active": true, "kinetic_energy": "Y 75%, S 24%"}, {"frequency_cm-1": 203, "symmetry": "E (⊥ c)", "relative_intensity": 36, "raman_active": true, "kinetic_energy": "S 87%"}, {"frequency_cm-1": 212, "symmetry": "E (⊥ c)", "relative_intensity": 35, "raman_active": true, "kinetic_energy": "S 80%"}, {"frequency_cm-1": 212, "symmetry": "A (∥ c)", "relative_intensity": 0, "raman_active": true, "kinetic_energy": "S 88%", "motion": "turns SiS₄ groups"}, {"frequency_cm-1": 224, "symmetry": "A (∥ c)", "relative_intensity": 0, "raman_active": true, "kinetic_energy": "S 87%", "motion": "turns SiS₄ groups"}, {"frequency_cm-1": 230, "symmetry": "A (∥ c)", "relative_intensity": 6, "raman_active": true, "kinetic_energy": "S 79%", "motion": "stretches Fe–S"}, {"frequency_cm-1": 233, "symmetry": "E (⊥ c)", "relative_intensity": 3, "raman_active": true, "kinetic_energy": "S 90%", "motion": "bends SiS₄ groups"}, {"frequency_cm-1": 239, "symmetry": "E (⊥ c)", "relative_intensity": 14, "raman_active": true, "kinetic_energy": "S 92%", "motion": "bends SiS₄ groups"}, {"frequency_cm-1": 247, "symmetry": "A (∥ c)", "relative_intensity": 3, "raman_active": true, "kinetic_energy": "S 82%, Y 15%"}, {"frequency_cm-1": 250, "symmetry": "E (⊥ c)", "relative_intensity": 20, "raman_active": true, "kinetic_energy": "S 90%"}, {"frequency_cm-1": 260, "symmetry": "A (∥ c)", "relative_intensity": 4, "raman_active": true, "kinetic_energy": "S 90%"}, {"frequency_cm-1": 279, "symmetry": "A (∥ c)", "relative_intensity": 0, "raman_active": true, "kinetic_energy": "S 97%"}, {"frequency_cm-1": 285, "symmetry": "E (⊥ c)", "relative_intensity": 30, "raman_active": true, "kinetic_energy": "S 91%"}, {"frequency_cm-1": 288, "symmetry": "A (∥ c)", "relative_intensity": 0, "raman_active": true, "kinetic_energy": "S 92%"}, {"frequency_cm-1": 288, "symmetry": "E (⊥ c)", "relative_intensity": 82, "raman_active": true, "kinetic_energy": "S 88%"}, {"frequency_cm-1": 301, "symmetry": "A (∥ c)", "relative_intensity": 20, "raman_active": true, "kinetic_energy": "S 83%", "motion": "bends SiS₄ groups"}, {"frequency_cm-1": 313, "symmetry": "A (∥ c)", "relative_intensity": 0, "raman_active": true, "kinetic_energy": "S 88%"}, {"frequency_cm-1": 313, "symmetry": "E (⊥ c)", "relative_intensity": 4, "raman_active": true, "kinetic_energy": "S 93%"}, {"frequency_cm-1": 318, "symmetry": "E (⊥ c)", "relative_intensity": 13, "raman_active": true, "kinetic_energy": "S 95%"}, {"frequency_cm-1": 401, "symmetry": "A (∥ c)", "relative_intensity": 0, "raman_active": true, "kinetic_energy": "S 99%", "motion": "stretches Si–S symmetrically"}, {"frequency_cm-1": 403, "symmetry": "A (∥ c)", "relative_intensity": 0, "raman_active": true, "kinetic_energy": "S 100%", "motion": "stretches Si–S symmetrically"}, {"frequency_cm-1": 505, "symmetry": "E (⊥ c)", "relative_intensity": 100, "raman_active": true, "kinetic_energy": "Si 60%, S 40%", "motion": "stretches Si–S antisymmetrically"}, {"frequency_cm-1": 524, "symmetry": "E (⊥ c)", "relative_intensity": 0, "raman_active": true, "kinetic_energy": "Si 60%, S 40%", "motion": "stretches Si–S antisymmetrically"}, {"frequency_cm-1": 558, "symmetry": "A (∥ c)", "relative_intensity": 60, "raman_active": true, "kinetic_energy": "Si 60%, S 39%", "motion": "stretches Si–S antisymmetrically"}, {"frequency_cm-1": 564, "symmetry": "A (∥ c)", "relative_intensity": 1, "raman_active": true, "kinetic_energy": "Si 62%, S 38%", "motion": "stretches Si–S antisymmetrically"}]}, "structure": {"cell": {"a": 9.82, "c": 5.695}, "sites": [["Y", "3d", 0.1311, 0.358, 0], ["Y", "3d", 0.356, 0.2253, 0.4982], ["Fe", "1a", 0, 0, 0.7859], ["Si", "1b", "1/3", "2/3", 0.4159], ["Si", "1c", "2/3", "1/3", 0.9094], ["S", "1b", "1/3", "2/3", 0.7841], ["S", "1c", "2/3", "1/3", 0.278], ["S", "3d", 0.0927, 0.2463, 0.5449], ["S", "3d", 0.1057, 0.5832, 0.2678], ["S", "3d", 0.2478, 0.1568, 0.0244], ["S", "3d", 0.5233, 0.1057, 0.7617]], "relaxed_in": "r²SCAN", "starting_structure": "a calculated one from the Materials Project"}, "ground_state": {"method": "r²SCAN", "program": "dft", "energy_above_hull_meV_per_atom": 0, "magnetic_order": "antiferromagnetic", "kind_of_order_is_decided_in_this_method": false}, "notes_on_the_results": {"notes": ["The second strongest line, at 288 cm⁻¹, is 82% as strong as the strongest, so a small error could make them change places.", "The Born charges, as means over directions and each element's atoms, are 3.98 for Y, 1.78 for Fe, 2.94 for Si and −2.25 for S. A line's dipole needn't follow from the mean Born charges, since their principal values run from 3.20 to 4.94 for Y and from −2.99 to −1.55 for S.", "The remaining notes are on the crystal's structure and ground state.", "The magnetic order is undecided, since the lowest states are too close to rank with confidence.", "A distortion to a lower symmetry strains the crystal by up to 0.4% and shifts atoms by up to 0.04 Å, which is averaged out in the structure that is given.", "Without a U, the gap in r²SCAN of a compound with moments on an open d shell can be several times too narrow."]}, "run_times": {"this_property": ["r²SCAN finite-difference Γ-point phonons with their ground state (46 atoms, 24 k-points, spin-polarised): 2.4 h on 16 vCPUs (AMD EPYC).", "r²SCAN single point with Berry-phase polarisation, 139 runs (46 atoms, 4×4×4 k-mesh, spin-polarised): 1.7 to 10 min each on 16 vCPUs, summing to 9.6 h.", "HSE06 single point (46 atoms, 12 k-points, spin-polarised): 3.5 min on 16 vCPUs (AMD EPYC).", "HSE06 DFPT permittivity and Born charges with their ground state (46 atoms, 12 k-points, further k-points of its own for the field's response, spin-polarised): 76 min on 32 vCPUs (Intel Xeon).", "Together these used 234 vCPU-hours."]}}